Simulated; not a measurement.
{"formula": "Tl2NpF6", "space_group": "Cmcm", "property": "magnetic ground state among collinear orders", "method": {"name": "r²SCAN", "program": "dft", "known_error": "On compounds of Ce, Yb and the actinides in our tests, it told rightly whether a magnet has a net moment or is an antiferromagnet in 29 of 41, and gave moments to 30 of 43 that have no magnetic order."}, "notes": ["The moments are spins alone, and a site's is that within a sphere whose radius is about 0.4 of its atom's shortest bond.", "The values with spin–orbit coupling rest on a further run, with no atom moved and the spins started along c. All the others leave it out. A small change in an actinide's spin doesn't show that the coupling matters little.", "A partly filled 5f shell has several states in r²SCAN, and a calculation can end in one that is up to 0.1 eV per atom above the lowest, with another gap and another ranking of the magnetic orders.", "The moments on neptunium are the spins alone, without the orbital moment, which opposes the spin and is usually as large or larger. The real moments on neptunium, and their order, may be quite different, or they may vanish.", "r²SCAN puts the filled 5f levels of neptunium too high and the empty ones too low, so the real gap may be much wider than r²SCAN's, as it was by 1.5 to 2 eV in our tests of three dioxides.", "With spin–orbit coupling a gap in r²SCAN is usually too narrow, so it needn't be nearer the real one than the gap without."], "caution": "Some of these results are doubtful; see the notes after them.", "structure": {"cell": {"a": 6.99, "b": 11.861, "c": 7.558}, "sites": [["Tl", "8f", 0, 0.1591, 0.0019], ["Np", "4c", 0, 0.4563, 0.25], ["F", "8f", 0, 0.3957, 0.5447], ["F", "8g", 0.1892, 0.301, 0.25], ["F", "8g", 0.2061, 0.0167, 0.25]], "relaxed_in": "r²SCAN", "starting_structure": "a calculated one from the Materials Project"}, "values": {"magnetic_order": "antiferromagnetic", "kind_of_order_is_decided_in_this_method": true, "net_moment_μB_per_formula_unit": 0.0, "site_moments_μB": {"Np": [2.57, -2.57]}, "with_spin_orbit": {"sizes_of_spin_moments_μB": {"Np": 2.43}}, "without_it_on_the_same_k_points": {"sizes_of_spin_moments_μB": {"Np": 2.57}}, "list_of_orders": [{"order": "spins opposed in all of the Np–Np pairs at 3.92 Å and all at 6.88 Å", "energy_meV_per_magnetic_atom": -1.7}, {"order": "spins opposed in all of the Np–Np pairs at 3.92 Å and half at 6.88 Å", "energy_meV_per_magnetic_atom": -1.6}, {"order": "the ground state's order (spins opposed in all of the Np–Np pairs at 3.92 Å and none at 6.88 Å)", "energy_meV_per_magnetic_atom": -1.6}, {"order": "spins opposed in half of the Np–Np pairs at 3.92 Å and all at 6.88 Å", "energy_meV_per_magnetic_atom": -0.8}, {"order": "parallel spins", "energy_meV_per_magnetic_atom": 0}]}, "ground_state": {"method": "r²SCAN", "program": "dft", "energy_above_hull_meV_per_atom": 0}, "notes_on_the_results": {"notes": ["By their coarse meshes of k-points, the list's energies can be several meV off.", "Spins are opposed in all of the Np–Np pairs at 3.92 Å. The spins form alternating (001) layers, 3.8 Å apart.", "This is the lowest state found from ten collinear starts. The list's distances and energies, per Np, are from rougher runs with fewer k-points, on the structure relaxed from parallel spins. With the full k-points, and relaxed only where that promised a gain, this state lies 1.6 meV per Np below parallel spins. Relaxing this order promised next to no gain, so its structure is the one to which the parallel start relaxed. The order that is lowest in the list has no final run to set against this one, so the pattern of the opposed spins is in doubt. The list leaves out further states, from −0.8 up."]}}